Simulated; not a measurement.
{"formula": "ZrTiCoPd", "space_group": "P4mm", "property": "relaxed structure and formation energy", "method": {"name": "r²SCAN", "program": "dft", "known_error": "On magnetic metals in our tests, it missed measured formation enthalpies by 0.08 eV per atom and volumes by 2% on average. Its competing phases and elements may have used any of our builds. Put on one zero, their energies agreed within 0.13 meV per atom in nine of ten, but about one magnetic run in fifty ended in another state."}, "notes": ["A learned potential took the relaxation's first steps, and DFT finished it. No distortion of lower symmetry was looked for, except any that an order of spins or orbitals brings, so the crystal may be unstable against one.", "The hull is built from a list of measured and predicted phases of these elements, in the same method. Most of those were relaxed by a learned potential and then loosely by DFT, which in a few left the potential's cell as it was.", "In our tests the cohesive energies of 22 transition metals missed by 0.4 eV per atom on average, and a compound carries its elements' errors in proportion.", "The states at the Fermi level are averaged over about 0.1 eV.", "Our list of phases has no other structure of this formula, so none was compared.", "r²SCAN puts the magnetic metals Cr, Fe and Co too low in energy beside many of their compounds, so one that has been made can seem unstable, most of all where that element is among its competing phases. In our tests, the formation energies of CoSb, Co₂P, Zr₂Co, HfCo₂, FeGe, FeSi and Cr₃Si lay about 0.1 to 0.2 eV per atom above measured ones, but those of Pt's alloys with Cr or Fe (CrPt₃, FePt, FePt₃ and Fe₃Pt) lay about as far below.", "r²SCAN can give a metal moments that are too large, or that the real one lacks, and can choose the wrong order."], "structure": {"cell": {"a": 3.007, "c": 6.99}, "sites": [["Zr", "1a", 0, 0, 0], ["Ti", "1a", 0, 0, 0.4611], ["Co", "1b", 0.5, 0.5, 0.2652], ["Pd", "1b", 0.5, 0.5, 0.693]], "relaxed_in": "r²SCAN", "before_relaxation": {"source": "a calculated one from the Alexandria database", "space_group": "P4mm", "cell": {"a": 3.003, "c": 7.022}, "sites": [["Zr", "1a", 0, 0, 0], ["Ti", "1a", 0, 0, 0.4575], ["Co", "1b", 0.5, 0.5, 0.2737], ["Pd", "1b", 0.5, 0.5, 0.6965]]}}, "values": {"formation_energy_eV_per_atom": -0.457, "energy_above_hull_meV_per_atom": 87, "cohesive_energy_eV_per_atom": 5.26, "band_gap_eV": 0.0, "states_at_fermi_level_per_eV_per_atom": 0.58, "unenhanced_sommerfeld_coefficient_mJ_per_K2_per_mol_of_atoms": 1.37, "density_g_per_cm3": 8.0, "volume_Å3_per_atom": 15.8, "magnetic_order": "ferromagnetic", "kind_of_order_is_decided_in_this_method": true, "net_moment_μB_per_formula_unit": 0.79, "dimensions_of_bonding": 3, "is_polar": true, "nearest_neighbours_Å": {"Ti–Co": 2.53, "Ti–Pd": 2.67, "Zr–Co": 2.82}, "neighbours": {"Zr": "4 Co at 2.82 Å, 4 Zr at 3.01 Å, 4 Pd at 3.02 Å and 1 Ti at 3.22 Å", "Ti": "4 Co at 2.53 Å, 4 Pd at 2.67 Å, 4 Ti at 3.01 Å and 1 Zr at 3.22 Å", "Co": "4 Ti at 2.53 Å, 4 Zr at 2.82 Å, 1 Pd at 2.99 Å and 4 Co at 3.01 Å", "Pd": "4 Ti at 2.67 Å, 1 Co at 2.99 Å, 4 Pd at 3.01 Å and 4 Zr at 3.02 Å"}, "lowest_mixture_of_other_formulas": [{"formula": "TiCo", "space_group": "Pm-3m", "share_of_atoms": 0.5, "formation_energy_eV_per_atom": -0.408, "structure_is_from": "the Materials Project"}, {"formula": "ZrPd", "space_group": "Cmcm", "share_of_atoms": 0.5, "formation_energy_eV_per_atom": -0.68, "structure_is_from": "the Materials Project"}], "energy_above_that_mixture_meV_per_atom": 87}, "notes_on_the_results": {"notes": ["The formation energy is relative to ω-Zr (lower in r²SCAN than its usual form), ω-Ti (lower in r²SCAN than its usual form), ferromagnetic fcc Co (lower in r²SCAN than its usual form) and fcc Pd (ferromagnetic in r²SCAN, unlike the real metal; the moments lower that metal by about 10 meV per Pd atom)."]}, "run_times": {"relaxation_and_ground_state": ["The learned potential PET-OMat, first guess at the structure, which DFT may not use (4 atoms): 7 s on 4 vCPUs (AMD EPYC).", "r²SCAN single point, 10 runs: from 9 s (4 atoms, 648 k-points, light settings) to 47 s (8 atoms, 384 k-points, spin-polarised, light settings) on 4 vCPUs (AMD EPYC), summing to 4.0 min.", "r²SCAN single point, 4 runs (spin-polarised): from 23 s (8 atoms, 792 k-points) to 31 s (8 atoms, 1,734 k-points) on 16 vCPUs (AMD EPYC), summing to 1.8 min.", "r²SCAN relaxation (4 atoms, 588 k-points, spin-polarised, 6 steps): 33 s on 4 vCPUs (AMD EPYC).", "r²SCAN relaxation, 4 runs (spin-polarised): from 22 s (8 atoms, 288 k-points, 5 steps) to 38 s (8 atoms, 792 k-points, 4 steps) on 16 vCPUs (AMD EPYC), summing to 2.0 min.", "r²SCAN single point with band energies (4 atoms, 3,468 k-points, bands at 313 k-points, spin-polarised): 22 s on 16 vCPUs (AMD EPYC).", "Together these used 86 vCPU-minutes."]}}